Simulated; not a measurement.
{"formula": "SrZrN2", "space_group": "P4/nmm", "property": "elastic stiffness", "method": {"name": "r²SCAN, from the stresses under strains of about 1% with the atoms relaxed, at 0 K", "program": "dft", "known_error": "In our tests of r²SCAN on semiconductors and insulators without moments, the bulk modulus was typically 6% from the measured one (167 crystals), and the shear modulus 4%, mostly too high (57)."}, "notes": ["The constants are the independent ones, in Voigt's notation, with x along a and y in the plane of a and b.", "The first three moduli are a polycrystal's, as Hill's means of Reuss's and Voigt's bounds, and they give the sound speeds and the Debye temperature. The hydrostatic bulk modulus is a single crystal's, in the limit of zero pressure. The minimum conductivity is Cahill's estimate of what vibrations alone would carry in the same solid fully disordered, at high temperature, and isn't the crystal's.", "An elastically stable crystal can still have unstable vibrations.", "The remaining notes are on the crystal's structure and ground state.", "The gap in r²SCAN is typically 20 to 30% too narrow, by our tests."], "caution": "Some of these results are doubtful; see the notes after them.", "values": {"bulk_modulus_GPa": 116, "shear_modulus_GPa": 43.3, "young_modulus_GPa": 116, "poisson_ratio": 0.33, "elastically_stable": true, "elastic_constants_GPa": {"C11": 151, "C12": 126, "C13": 80.8, "C33": 170, "C44": 50.9, "C66": 100}, "density_g_per_cm3": 5.05, "hydrostatic_bulk_modulus_GPa": 116, "bulk_modulus_bounds_GPa": [116, 116], "shear_modulus_bounds_GPa": [33.8, 52.8], "universal_anisotropy_index": 2.8, "bulk_over_shear_modulus": 2.68, "young_moduli_along_x_y_z_GPa": [45.4, 45.4, 123], "linear_compressibilities_along_x_y_z_per_TPa": [2.62, 2.62, 3.4], "longitudinal_sound_speed_km_per_s": 5.87, "transverse_sound_speed_km_per_s": 2.93, "mean_sound_speed_km_per_s": 3.29, "debye_temperature_K": 380, "minimum_lattice_thermal_conductivity_W_per_m_K": 0.99}, "structure": {"origin_choice": 2, "cell": {"a": 4.056, "c": 8.275}, "sites": [["Sr", "2c", 0.25, 0.25, 0.3579], ["Zr", "2c", 0.25, 0.25, 0.9052], ["N", "2a", 0.75, 0.25, 0], ["N", "2c", 0.25, 0.25, 0.6626]], "relaxed_in": "r²SCAN", "starting_structure": "a calculated one from the Materials Project"}, "ground_state": {"method": "r²SCAN", "program": "dft", "energy_above_hull_meV_per_atom": 0, "magnetic_order": "none"}, "notes_on_the_results": {"notes": ["The crystal is so anisotropic that its polycrystal's shear modulus, and what follows from that, is only a rough guide."]}, "run_times": {"this_property": ["r²SCAN relaxation in a fixed cell for the elastic constants, 5 runs (8 atoms, 128 k-points): from 10 s (1 step) to 27 s (5 steps) on 4 vCPUs (AMD EPYC), summing to 1.8 min."]}}